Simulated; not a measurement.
{"material": "amorphous Si₇₅La₂₅ oxide", "nominal_atomic_percent": {"La": 8.7, "O": 65.22, "Si": 26.09}, "how_its_cells_were_made": "The learned potential PET-MAD-S 1.6 cooled 6 melts of about 100 atoms (starting temperature 3300 to 4200 K) at 73 to 93 K/ps, with its pressure corrected to DFT's, to 45% of their starting temperature, and then to 300 K in a few ps. VASP, in r²SCAN+rVV10 without spin, then relaxed each glass's atoms and volume at 0 K. Springs kept the hot anions from pairing. So fast a quench leaves more disorder than a real glass has, and the composition may really crystallise or unmix.", "cell": "Number 2 of 6. One cell's values scatter about the glass's.", "atoms_in_the_cell": {"La": 10, "O": 67, "Si": 26}, "structure": {"method": "A learned potential's quench, last relaxed in r²SCAN+rVV10 by our DFT code.", "cubic_cell_side_angstrom": 11.22, "positions_angstrom": {"La": [[4.28, 0.48, 8.87], [1.7, 9.0, 7.78], [11.16, 5.0, 11.03], [4.33, 8.06, 3.34], [1.29, 10.37, 3.46], [4.51, 1.64, 4.44], [0.06, 1.18, 9.8], [6.69, 7.31, 7.32], [7.83, 9.96, 9.77], [3.5, 2.15, 1.06]], "O": [[0.4, 3.8, 4.6], [1.35, 1.39, 5.12], [4.85, 2.55, 6.66], [1.75, 8.18, 3.18], [7.51, 2.66, 4.12], [8.3, 8.37, 2.97], [5.68, 6.31, 3.32], [6.93, 4.35, 6.01], [2.44, 9.89, 9.79], [6.93, 7.86, 0.64], [1.76, 0.63, 7.81], [10.3, 10.13, 3.28], [8.04, 0.93, 6.45], [5.08, 4.1, 10.84], [10.71, 7.67, 7.62], [3.61, 0.33, 2.5], [3.2, 4.74, 8.57], [2.25, 4.69, 6.19], [8.52, 2.17, 1.82], [11.0, 7.52, 10.17], [8.07, 10.13, 4.82], [10.63, 1.19, 7.0], [4.7, 0.18, 0.1], [6.65, 0.95, 9.15], [4.56, 6.69, 0.03], [0.9, 3.5, 9.38], [6.15, 3.99, 8.4], [4.78, 5.38, 6.72], [8.67, 5.08, 4.09], [3.53, 10.06, 4.75], [9.9, 5.49, 9.2], [10.73, 6.57, 3.2], [0.77, 10.28, 5.96], [3.21, 9.5, 1.12], [9.32, 8.77, 0.56], [10.49, 10.04, 9.77], [4.09, 4.8, 1.86], [5.82, 1.72, 2.34], [3.2, 2.31, 9.8], [10.17, 4.22, 2.12], [8.81, 6.26, 1.54], [5.77, 11.02, 5.79], [8.53, 7.84, 9.1], [8.64, 6.53, 6.54], [6.68, 4.16, 2.14], [4.88, 3.82, 4.11], [3.96, 9.92, 7.38], [8.89, 0.84, 10.39], [7.41, 9.72, 7.4], [7.5, 3.22, 10.46], [9.94, 8.32, 5.13], [2.8, 7.08, 7.28], [10.96, 1.85, 3.01], [5.35, 8.38, 5.62], [2.33, 2.58, 3.09], [1.23, 6.29, 1.27], [2.62, 4.57, 10.99], [1.91, 5.8, 3.86], [5.52, 9.67, 2.23], [5.87, 8.31, 9.51], [8.88, 2.42, 8.41], [6.76, 5.88, 10.07], [9.29, 3.21, 5.92], [0.73, 9.31, 0.65], [1.71, 0.46, 0.35], [0.01, 6.07, 5.76], [10.82, 2.56, 0.42]], "Si": [[5.37, 4.8, 2.96], [7.37, 10.72, 6.14], [9.2, 1.95, 6.9], [5.6, 3.94, 6.86], [10.07, 7.11, 6.17], [4.61, 9.78, 5.91], [2.07, 10.11, 0.11], [2.47, 3.71, 9.54], [6.02, 7.22, 10.66], [8.32, 7.82, 1.47], [4.05, 5.18, 0.31], [1.14, 5.13, 5.12], [7.9, 1.86, 9.62], [4.46, 10.57, 1.48], [9.54, 5.54, 2.82], [10.71, 8.94, 10.92], [0.98, 2.47, 3.92], [10.08, 2.59, 1.84], [1.1, 6.75, 2.78], [7.11, 2.63, 2.52], [0.85, 0.58, 6.48], [8.11, 3.87, 5.03], [6.42, 4.3, 9.94], [9.91, 7.05, 8.95], [9.19, 9.27, 4.03], [3.21, 5.56, 7.16]]}}, "density": {"method": "The volume that VASP's r²SCAN+rVV10 gave after the learned potential's quench.", "known_error": "It was 4% from the measured density (root mean square) in 45 oxide glasses and dense films.", "g_per_cm3": 3.75}, "thermal_conductivity": {"method": "Calculated by the harmonic theory of Allen and Feldman, in r²SCAN+rVV10 without spin, by our plane-wave PAW DFT code. That relaxed the cell's atoms again at its volume, to 0.003 eV/Å, and found its force constants by perturbation theory, at 500 eV and Γ. They were interpolated to 4×4×4 wavevectors, with the long-ranged forces of the Born charges. A mode's diffusivity sums its couplings to the others by the heat flux, and we gave that sum's delta function a Gaussian's standard deviation of 1.3 meV, which is four spacings of the lower half of the modes. The modes have Bose–Einstein statistics, and the structure is frozen at every temperature. Anharmonicity, the long free paths of sound waves, any electrons' heat and a film's interfaces are left out.", "known_error": "It usually reads low, and it failed its check on films. For about 55 bulk oxide glasses at room temperature, it gave a median 0.8 of the measured value, and 0.65 to 1.1 for eight in ten. About a quarter of those were measured as diffusivities, which we multiplied by our own heat capacities. For 19 oxide and nitride films the median was 0.8 too, but that range was 0.5 to 1.6, and it predicted the changes between one laboratory's films no better than assuming none. In–Zn and In–Ga–Zn oxides read 0.45 to 0.75, and no oxide of Hf or Zr could be checked. Other temperatures are nearly unchecked, and the cold values can be much lower still, as Si₃N₄'s was at 100 K.", "at_300_k_w_per_m_k": 0.706, "along_x_y_and_z_at_300_k_w_per_m_k": [0.692, 0.636, 0.791], "by_temperature_w_per_m_k": {"100 K": 0.384, "150 K": 0.51, "200 K": 0.597, "250 K": 0.659, "300 K": 0.706, "400 K": 0.771, "500 K": 0.812, "600 K": 0.839}}, "dielectric_response": {"method": "Perturbation theory in r²SCAN+rVV10 by our DFT code, on a shifted 2×2×2 mesh, with the ions' part from the harmonic modes at Γ. One soft mode can dominate that part in a cell.", "known_error": "These weren't themselves checked against measurements. In 356 oxide cells both constants were a median 2% above those of a method in VASP, whose static constant erred by about 25% against measured oxides. That one was 1.6 to 1.8 times too high for five of nine films with much La or Zr, and only 0.4 to 0.6 of the four highest measured constants, those of Nb₂O₅, SrTa₂O₆, LaLuO₃ and a bismuth borate.", "electronic_dielectric_constant": 2.85, "static_dielectric_constant": 9.76, "mean_born_charges_e": {"La": 3.93, "O": -1.86, "Si": 3.29}}, "run_times": ["r²SCAN+rVV10 relaxation, perturbation theory with a field and Allen–Feldman sums in our DFT code (103 atoms): 352 s on 16 vCPUs (AMD EPYC)."]}